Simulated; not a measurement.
{"formula": "HfZn2", "space_group": "Fd-3m", "property": "surface energy and work function", "of": {"face": "(1 0 0)", "terminations": ["2 Zn, with Hf at 0.91 Å beneath it as cut", "Hf, with 2 Zn at 0.91 Å beneath it as cut"]}, "method": {"name": "r²SCAN on a slab", "program": "dft", "known_error": "In our r²SCAN tests on four faces of Fe and Ni, work functions were 0.25 to 1.0 eV too low, and Fe's mean surface energy matched measurement; other magnets' are untested."}, "notes": ["The slab was started in the crystal's magnetic order, and no other was tried at the face.", "The surface stress is rough: in our test on one face of a metal, it went from 0.8 to 1.9 N/m with the mesh and the thickness.", "The moments are sizes, for each element's outermost atoms, however deep those lie. Each is within a sphere whose radius is about 0.4 of its atom's shortest bond, so a change in that bond at the face changes the value by that alone.", "The cut breaks 37.7 Hf–Zn (3.02 Å), 15.1 Zn–Zn (2.58 Å) and 7.5 Hf–Hf (3.16 Å) bonds per nm², for the two new faces together.", "The slab's two sides differ, so its energy and stress are their means, and any pair of numbers is in the order of the terminations.", "The slab is bare and stoichiometric. A learned potential (PET-OMat) chose its cut and starting positions, from which r²SCAN relaxed it, with its middle held. A reconstruction may have been missed, and no other thickness was tried.", "The values leave out spin–orbit coupling.", "The remaining notes are on the crystal's structure and ground state.", "r²SCAN can give a metal moments that are too large, or that the real one lacks, and can choose the wrong order."], "structure": {"origin_choice": 2, "cell": {"a": 7.287}, "sites": [["Hf", "8a", 0.125, 0.125, 0.125], ["Zn", "16d", 0.5, 0.5, 0.5]], "relaxed_in": "r²SCAN", "starting_structure": "a measured one from the Crystallography Open Database", "slab": {"atoms": 18, "thickness_A": 10.9, "surface_cell": {"a": 5.15, "b": 5.15, "gamma": 90.0}}}, "values": {"mean_surface_energy_J_per_m2": 1.92, "work_function_eV": [4.34, 3.34], "mean_tensile_surface_stress_averaged_over_directions_N_per_m": 1.7, "outer_atoms_move_out_from_slab_middle_A": [{"Zn": -0.12}, {"Hf": -0.23}], "moment_within_spheres_of_topmost_atoms_μB": [{"Hf": 0.27}, {"Hf": 0.48}], "their_moment_within_spheres_in_the_crystal_μB": [{"Hf": 0.61}, {"Hf": 0.61}]}, "ground_state": {"method": "r²SCAN", "program": "dft", "energy_above_hull_meV_per_atom": 0, "magnetic_order": "ferromagnetic"}, "notes_on_the_results": {"notes": ["Another cut of this face gives 1.88 J/m²."]}, "run_times": {"this_property": ["The learned potential PET-OMat, first guess at the structure, which DFT may not use (6 atoms): 11 s on 4 vCPUs (AMD EPYC).", "The learned potential PET-OMat, screening and relaxations of candidate slabs, 3 runs (at most 96 atoms): from 32 s (1 face) to 1.9 min (7 faces) on 16 vCPUs (AMD EPYC), summing to 3.0 min.", "r²SCAN relaxation in a fixed cell, 5 runs (spin-polarised, cell with vacuum): from 35 s (18 atoms, 49 k-points, 4 steps) to 2.6 min (48 atoms, 20 k-points, 4 steps) on 16 vCPUs (AMD EPYC), summing to 6.8 min.", "r²SCAN single point, 8 runs (spin-polarised): from 48 s (12 atoms, 1,152 k-points) to 4.1 min (48 atoms, 48 k-points, cell with vacuum) on 16 vCPUs (AMD EPYC), summing to 14 min.", "r²SCAN single point, 2 runs (6 atoms, spin-polarised): 2.4 min (1,936 k-points) and 2.8 min (2,178 k-points) on 4 vCPUs (AMD EPYC).", "Together these used 6.8 vCPU-hours.", "These runs were for 5 cuts of its faces together."]}}